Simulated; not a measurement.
{"formula": "AgGeSeS2", "space_group": "C2/m", "property": "surface energy and work function", "of": {"face": "(1 0 0)", "termination": "S, with S at 0.25 Å and Ag at 0.66 Å beneath it as cut"}, "method": {"name": "r²SCAN+rVV10 on a slab", "program": "dft", "known_error": "In our r²SCAN tests on four faces of Fe and Ni, work functions were 0.25 to 1.0 eV too low, and Fe's mean surface energy matched measurement; other magnets' are untested."}, "notes": ["The slab was started in the crystal's magnetic order, and no other was tried at the face.", "The surface stress is rough: in our test on one face of a metal, it went from 0.8 to 1.9 N/m with the mesh and the thickness.", "Layers, chains or molecules can stay where the learned potential left them, with forces under the limit, so the outer atoms' moves are unsure.", "The cut breaks 5.7 Ag–S (3.02 Å) bonds per nm², for the two new faces together.", "The slab is bare and stoichiometric. A learned potential (PET-OMat) chose its cut and starting positions, from which r²SCAN+rVV10 relaxed it. A reconstruction may have been missed, and no other thickness was tried."], "caution": "The crystal's structure or ground state is in some doubt; see the notes after the results.", "structure": {"cell": {"a": 13.142, "b": 3.537, "c": 9.957, "beta": 93.7}, "sites": [["Ag", "4i", 0.1113, 0, 0.4289], ["Ge", "4i", 0.4132, 0, 0.2092], ["Se", "4i", 0.4075, 0, 0.7628], ["S", "4i", 0.142, 0, 0.916], ["S", "4i", 0.3387, 0, 0.4026]], "relaxed_in": "r²SCAN+rVV10", "starting_structure": "a calculated one from the Open Quantum Materials Database", "slab": {"atoms": 20, "thickness_A": 13.1, "surface_cell": {"a": 3.54, "b": 9.96, "gamma": 90.0}}}, "values": {"surface_energy_J_per_m2": 0.2, "work_function_eV": 5.51, "tensile_surface_stress_averaged_over_directions_N_per_m": 0.1, "outer_atoms_move_out_from_slab_middle_A": {"S": 0.06}}, "ground_state": {"method": "r²SCAN+rVV10", "program": "dft", "energy_above_hull_meV_per_atom": 86, "magnetic_order": "ferromagnetic", "kind_of_order_is_decided_in_this_method": false}, "notes_on_the_results": {"notes": ["The remaining notes are on the crystal's structure and ground state.", "The crystal's relaxation moved far from the starting structure.", "The magnetic order is undecided, since a rougher run with opposed spins, which are slight within the atomic spheres, ended near or below parallel spins and wasn't followed up. DFT often gives a metal weak moments that the real one lacks, so this one's may not be real."]}, "run_times": {"this_property": ["The learned potential PET-OMat, first guess at the structure, which DFT may not use (10 atoms): 9 s on 4 vCPUs (AMD EPYC).", "The learned potential PET-OMat, screening and relaxations of candidate slabs, 3 runs (at most 96 atoms): from 41 s (1 face) to 4.8 min (15 faces) on 16 vCPUs (AMD EPYC), summing to 6.3 min.", "r²SCAN+rVV10 relaxation in a fixed cell, 3 runs (20 atoms, spin-polarised, cell with vacuum): from 2.1 min to 3.4 min (both of those: 44 k-points, 7 steps) on 16 vCPUs (Intel Xeon), summing to 8.1 min.", "r²SCAN+rVV10 single point, 6 runs (spin-polarised): from 94 s (20 atoms, 96 k-points, cell with vacuum) to 3.3 min (20 atoms, 128 k-points, cell with vacuum) on 16 vCPUs (Intel Xeon), summing to 14 min.", "Together these used 7.6 vCPU-hours.", "These runs were for 3 cuts of its faces together."]}}